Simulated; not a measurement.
{"formula": "Ta5Ga2Sb", "space_group": "Fmmm", "property": "relaxed structure and formation energy", "method": {"name": "r²SCAN", "program": "our DFT code", "known_error": "On alloys and other crystals with few anions or none in our tests, it missed measured formation enthalpies by 0.05 eV per atom and volumes by 1.5% on average. Its competing phases and elements may have used any of our builds. Put on one zero, their energies agreed within 0.13 meV per atom in nine of ten, but about one magnetic run in fifty ended in another state."}, "notes": ["A learned potential took the relaxation's first steps, and DFT finished it. No distortion of lower symmetry was looked for, except any that an order of spins or orbitals brings, so the crystal may be unstable against one.", "The values with spin–orbit coupling rest on a further run, with no atom moved. All the others leave it out. In our tests on six compounds, our DFT code and VASP differed by 0.01 eV per atom on average in the coupling's effect on the formation energy.", "The hull is built from a list of measured and predicted phases of these elements, in the same method. Most of those were relaxed by a learned potential and then loosely by DFT, which in a few left the potential's cell as it was.", "In our tests the cohesive energies of 22 transition metals missed by 0.4 eV per atom on average, and a compound carries its elements' errors in proportion.", "The states at the Fermi level are averaged over about 0.1 eV.", "A label such as Ta1 counts that element's sites, in the structure's order.", "The formation energy is relative to bcc Ta, α-Ga and rhombohedral Sb.", "Our list of phases has no other structure of this formula, so none was compared."], "structure": {"cell": {"a": 5.159, "b": 14.564, "c": 14.728}, "sites": [["Ta", "8g", 0.2475, 0, 0], ["Ta", "16m", 0, 0.1052, 0.1714], ["Ta", "16m", 0, 0.181, 0.3992], ["Ga", "8f", 0.25, 0.25, 0.25], ["Ga", "8h", 0, 0.1653, 0], ["Sb", "8i", 0, 0, 0.3309]], "relaxed_in": "r²SCAN", "before_relaxation": {"source": "a guess, made by putting other elements into another crystal's structure, and relaxing or resizing it with learned potentials", "space_group": "Fmmm", "cell": {"a": 5.167, "b": 14.493, "c": 14.767}, "sites": [["Ta", "8g", 0.2466, 0, 0], ["Ta", "16m", 0, 0.1043, 0.1704], ["Ta", "16m", 0, 0.1819, 0.3998], ["Ga", "8f", 0.25, 0.25, 0.25], ["Ga", "8h", 0, 0.165, 0], ["Sb", "8i", 0, 0, 0.3314]]}}, "values": {"formation_energy_eV_per_atom": -0.267, "energy_above_hull_meV_per_atom": 29, "cohesive_energy_eV_per_atom": 6.27, "band_gap_eV": 0.0, "states_at_fermi_level_per_eV_per_atom": 0.52, "unenhanced_sommerfeld_coefficient_mJ_per_K2_per_mol_of_atoms": 1.23, "density_g_per_cm3": 14.0, "volume_Å3_per_atom": 17.29, "magnetic_order": "none", "formation_energy_with_spin_orbit_eV_per_atom": -0.281, "band_gap_with_spin_orbit_eV": 0.0, "states_at_fermi_level_with_spin_orbit_per_eV_per_atom": 0.45, "dimensions_of_bonding": 3, "is_polar": false, "nearest_neighbours_Å": {"Ta–Ta": 2.55, "Ga–Ga": 2.58, "Ta–Ga": 2.67, "Ta–Sb": 2.8}, "neighbours": {"Ta1": "10 Ta (2 at 2.55 to 2.61 and 8 at 3.22 to 3.29 Å), 2 Ga at 2.73 Å and 2 Sb at 2.81 Å", "Ta2": "3 Ga (1 at 2.67 and 2 at 2.73 Å), 3 Sb (1 at 2.80 and 2 at 3.00 Å) and 9 Ta at 2.99 to 3.53 Å", "Ta3": "5 Ga (1 at 2.69, 2 at 2.74 and 2 at 2.98 Å), 1 Sb at 2.82 Å and 9 Ta at 2.97 to 3.53 Å", "Ga1": "2 Ga at 2.58 Å and 8 Ta (4 at 2.73 and 4 at 2.74 Å)", "Ga2": "10 Ta at 2.67 to 2.98 Å", "Sb": "10 Ta at 2.80 to 3.00 Å"}, "shortest_distances_of_other_pairs_Å": {"Sb–Sb": 3.51}, "lowest_mixture_of_other_formulas": [{"formula": "Ta3Ga2", "space_group": "P4/mbm", "share_of_atoms": 0.625, "formation_energy_eV_per_atom": -0.364, "structure_is_from": "the Materials Project"}, {"formula": "Ta3Sb", "space_group": "Pm-3n", "share_of_atoms": 0.214, "formation_energy_eV_per_atom": -0.164, "structure_is_from": "the Materials Project"}, {"formula": "Ta5Sb4", "space_group": "I4/m", "share_of_atoms": 0.161, "formation_energy_eV_per_atom": -0.208, "structure_is_from": "the Materials Project"}], "energy_above_that_mixture_meV_per_atom": 29}, "notes_on_the_results": {"notes": ["The relaxed crystal is itself among the listed phases, one built by analogy with a form of Ta₅Ga₂Sn.", "No lower state came from starting with parallel or opposed spins."]}, "run_times": {"relaxation_and_ground_state": ["The learned potential PET-MAD, first guess at the structure, which DFT may not use (16 atoms): 10 s on 4 vCPUs (AMD EPYC).", "Our DFT code, r²SCAN single point, 2 runs (16 atoms): 15 s (160 k-points, light settings) and 16 s (45 k-points, spin-polarised) on 4 vCPUs (AMD EPYC).", "Our DFT code, r²SCAN single point, 9 runs (16 atoms): from 8 s to 20 s (both of those: 160 k-points, spin-polarised, light settings) on 16 vCPUs, summing to 2.2 min.", "Our DFT code, r²SCAN relaxation (16 atoms, 160 k-points, 5 steps): 14 s on 16 vCPUs (AMD EPYC).", "Our DFT code, r²SCAN single point with band energies (16 atoms, 160 k-points, bands at 186 k-points): 28 s on 16 vCPUs (Intel Xeon).", "Our DFT code, r²SCAN single point with density of states (16 atoms, 81 k-points, 648-point k-mesh for the density of states): 17 s on 16 vCPUs (AMD EPYC).", "Our DFT code, r²SCAN+SOC single point with density of states (16 atoms, 81 k-points, 648-point k-mesh for the density of states): 41 s on 16 vCPUs (AMD EPYC).", "Together these used 64 vCPU-minutes."]}}